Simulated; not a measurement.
{"formula": "TbCu4Ag", "space_group": "F-43m", "property": "surface energy and work function", "of": {"face": "(1 0 0)", "terminations": ["Ag, with 2 Cu at 0.89 Å beneath it as cut", "2 Cu, with Tb at 0.88 Å beneath it as cut"]}, "method": {"name": "r²SCAN on a slab", "program": "our DFT code", "known_error": "In our r²SCAN tests, work functions were 0.2 eV too low on average and up to 0.7 (37 faces of 16 crystals), and five elements' mean surface energies within 21% of measurement; compounds' are untested."}, "notes": ["The surface stress is rough: in our test on one face of a metal, it went from 0.8 to 1.9 N/m with the mesh and the thickness.", "The cut breaks 23.9 Cu–Ag (2.93 Å), 15.9 Cu–Cu (2.53 Å), 15.9 Tb–Cu (2.94 Å) and 8.0 Tb–Ag (3.07 Å) bonds per nm², for the two new faces together.", "The slab's two sides differ, so its energy and stress are their means, and any pair of numbers is in the order of the terminations.", "The slab is bare and stoichiometric. A learned potential (PET-OMat) chose its cut and starting positions, from which r²SCAN relaxed it, with its middle held. A reconstruction may have been missed, and no other thickness was tried.", "The remaining notes are on the crystal's structure and ground state.", "Tb is calculated as trivalent, with its 4f electrons held in the core, so their moment and levels are left out. Its PAW file is pslibrary's, regenerated with an added f projector that was set by agreement with VASP."], "values": {"mean_surface_energy_J_per_m2": 1.51, "work_function_eV": [4.26, 4.23], "mean_tensile_surface_stress_averaged_over_directions_N_per_m": 0.9, "outer_atoms_move_out_from_slab_middle_A": [{"Ag": -0.21}, {"Cu": -0.12}]}, "structure": {"cell": {"a": 7.083}, "sites": [["Tb", "4a", 0, 0, 0], ["Cu", "16e", 0.6238, 0.6238, 0.6238], ["Ag", "4c", 0.25, 0.25, 0.25]], "relaxed_in": "r²SCAN", "starting_structure": "a calculated one from the Materials Project", "slab": {"atoms": 24, "thickness_A": 14.2, "surface_cell": {"a": 5.01, "b": 5.01, "gamma": 90.0}}}, "ground_state": {"method": "r²SCAN", "program": "our DFT code", "energy_above_hull_meV_per_atom": 0, "magnetic_order_without_4f_moments": "none"}, "notes_on_the_results": {"notes": ["Another cut of this face gives 1.53 J/m², as the mean of its two sides.", "Another cut of this face gives 1.5 J/m²."]}, "run_times": {"this_property": ["The learned potential PET-OMat, first guess at the structure, which DFT may not use (6 atoms): 9 s on 4 vCPUs (Intel Xeon).", "The learned potential PET-OMat, screening and relaxations of candidate slabs, 3 runs (at most 112 atoms): from 34 s (1 face) to 2.2 min (7 faces) on 16 vCPUs, summing to 3.5 min.", "Our DFT code, r²SCAN relaxation in a fixed cell, 7 runs (cell with vacuum, 4 steps): from 27 s (24 atoms, 64 k-points) to 2.4 min (48 atoms, 32 k-points) on 16 vCPUs (Intel Xeon), summing to 9.4 min.", "Our DFT code, r²SCAN single point, 9 runs: from 29 s (24 atoms, 121 k-points, cell with vacuum) to 3.1 min (48 atoms, 66 k-points, cell with vacuum) on 16 vCPUs (Intel Xeon), summing to 13 min.", "Our DFT code, r²SCAN single point, 3 runs (6 atoms): from 88 s (2,299 k-points) to 2.8 min (1,936 k-points) on 4 vCPUs (Intel Xeon), summing to 7.0 min.", "Together these used 7.5 vCPU-hours.", "These runs were for 7 cuts of its faces together."]}}